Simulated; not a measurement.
{"property": "core-level binding energies and their shifts (XPS)", "surface": "bare wurtzite ZnO(10-10)", "species": "What this step leaves on the surface.", "step": "Dissociative adsorption, on bare wurtzite ZnO(10-10): AlMe₂(OiPr) monomer dissociates at its bond to Me", "equation": "AlMe₂(OiPr) → AlMe(OiPr)* + Me*", "notation": "A star marks what is bound to the surface. Me is methyl and OiPr is isopropoxo. AlMe₂(OiPr) arrives as a monomer. Such compounds can form dimers or chains, and the energies leave out what it takes to part those.", "molecules": ["AlMe₂(OiPr), isopropoxodimethylaluminium (DMAI)"], "structure_from": "r²SCAN+rVV10 in our DFT code relaxed it, after a search with a learned potential. In that functional the step's energy is -3.65 eV, where a negative one is downhill. That doesn't show that the step occurs, and the product may have lower forms.", "series": ["Core levels after a step on several surfaces: AlMe₂(OiPr) monomer dissociates at its bond to Me, changing the surface", "Core levels after a step on bare wurtzite ZnO(10-10): a precursor of Al dissociates at its bond to Me, changing the rest of the precursor"], "slab": "The slab was cut from the bulk crystal, with 4 bilayers, of which the lowest 2 are held. Its back is bare and relaxed. Here its cell has 64 Zn, 65 O, Al, 5 C and 13 H in all, on 1.34 nm², which makes 0.75 of the added species per nm².", "definition": "A binding energy is the energy that takes one electron out of that atom's core shell, with the other electrons relaxed and the nuclei held, as in the main line of an X-ray photoelectron spectrum (XPS). It counts from the clean face's vacuum level, with the substrate's own lines held where they are on the clean face, as spectra are aligned in practice. A measured spectrum counts from the sample's Fermi level, and so lies several eV lower, so it's the distances between the lines here, the substrate's included, that compare with one. A shift is this line less the other, so that a positive one is a higher binding energy. Its initial-state part is the change in the depth of the shell's Kohn–Sham level without a hole, and its final-state part is the rest, which is negative where the hole is better screened. Satellites, multiplets and vibrations are left out.", "method": "Plane-wave PAW DFT in VASP 6.6.1, in r²SCAN, HSE06 and PBEsol, all on that one structure, with a cutoff of 450 eV, real-space projectors, Gaussian smearing of 0.05 eV, the Γ point, and the Coulomb kernel cut off across the vacuum. The PAW files are Zn, O, Al_GW, C and H. Each energy is the difference of two self-consistent total energies, with and without the hole (ΔSCF). The hole is spherical and has no spin, and the rest of the core is frozen. The runs have no spin. The electron leaves the slab. Our own classical correction turns the thin slab, with a hole in every cell, into a thick solid with one hole. It treats the hole as a charge in a layered dielectric (after Komsa and Pasquarello, Phys. Rev. Lett. 110, 095505, 2013), whose permittivity is the slab's own answer to a field in r²SCAN. With a hole the bands' fillings are held, with few or no empty bands, so VASP's warnings of too few bands and of their order are expected. The energy is minimised until a step gains under 3 meV, or for at most 16 steps (twice, if those still gain over 30), in PBEsol from the ground state's orbitals, and then in each other functional from the last one's. That aims at the state which grows out of the ground state, though where the hole pulls an empty level down, electrons can drift into it. Charges are Bader's, from critic2, and count the hole's own. They're only a rough guide to a shift, since a hole makes its atom's basin swell, and the border between two atoms of one element moves easily. So a species' gain of Bader electrons overstates what the hole draws from the slab, most of all where its atom is bonded to the surface. A bond here is a distance within about 0.4 Å of the sum of two covalent radii. For H that is 0.3 Å, so a line's fragment may be named without an H that bridges to the surface.", "scale": "The calculation gives only differences, so each functional is made to match one measured line of each element, which no shift depends on: Al 2p3/2 at 72.7 eV from the Fermi level in aluminium (as given by Preobrajenski et al., 2021), with HSE06 made to match r²SCAN on AlCl3 gas instead; O 1s at 539.9 eV in H2O gas (as given by Ozaki et al., 2016); C 1s at 290.84 eV in CH4 gas (as given by Wang and Chong, 2025); Zn 2p3/2 at 1021.8 eV from the Fermi level in zinc (as given by the X-Ray Data Booklet), with HSE06 made to match r²SCAN on ZnMe2 gas instead. ", "known_errors": "Our lab check was on OH, water and small molecules on oxides, half of them on TiO₂. r²SCAN missed 14 measured shifts between two lines of one element in one sample by 0.30 eV on average, or 11% of their mean size (HSE06 by 0.31 eV and PBEsol by 0.29 eV), and by 1.1 at most, and had the right sign in 14 of the 14 of 0.2 eV or more. It missed 4 distances between lines of unlike elements by 0.34 eV on average, or 0.16% (HSE06 by 0.26 eV and PBEsol by 0.53 eV), and by 0.5 at most. That met our own marks. It had no case like this one, with such a species on this sort of substrate, so these values' errors may be larger. The scale of Al and Zn is set in a metallic crystal, and carries over to other materials less well. On such scales r²SCAN's binding energies of gases were off from measurements by -0.1 to +0.1 eV for Sn, -1.2 to -0.3 eV for Ti, -1.1 to -0.3 eV for Cr, +0.3 to +0.4 eV for Fe and +0.2 to +0.9 eV for Co (at most 0.3%), and no other element was tested. A distance between such a line and another element's has that error too, and shifts between like compounds should be surer. On the molecules by which we chose the PAW files, r²SCAN's shifts differed on average from those of all-electron PySCF, whose whole core relaxes, by 0.15 eV for Al (6%; 6 molecules; 0.09 eV in the final-state part alone), 0.03 eV for O (2%; 8 molecules; 0.05 eV in the final-state part alone), 0.05 eV for C (1%; 10 molecules; 0.03 eV in the final-state part alone) and 0.14 eV for Zn (6%; 3 molecules; 0.29 eV in the final-state part alone). In tests on a few insulators and semiconductors, a line moved by 0.03 eV on average and 0.16 at most with the holes twice as far apart, at the same coverage (21 holes, in PBEsol); by 0.03 eV on average and 0.10 at most with a thicker slab (9 holes, in PBEsol); by 0.01 eV on average and 0.08 at most with a finer k-mesh (15 holes, in PBEsol); by 0.03 eV on average and 0.13 at most with a cutoff of 600 eV and exact projectors (9 holes, in r²SCAN). Between our thin slabs of one compound, the distance of the substrate's own lines from each other varies by up to about 0.4 eV (0.7 in SrTiO₃). No shift of a surface species from a free molecule was checked against measurements, and such a one also has the error of the face's vacuum level. The lines are for this coverage, and include the field of the species in the other cells. In three PBEsol tests outside metals, a quarter of the coverage moved a line by 0.14 to 0.37 eV, or 14 to 27% of the species' change to the vacuum level. A line also depends on its structure: bonds 0.02 Å shorter moved one molecule's Hf 4f by 0.22 eV.", "substrate": {"about": "Its own lines are of a hole on one atom near the clean slab's middle, which is only 5 Å under its outermost atoms, moved by their initial-state shifts to the mean of that element's atoms there.", "binding_energy_eV": {"Zn 2p3/2": {"r²SCAN": 1026.1, "HSE06": 1026.16, "PBEsol": 1026.03}, "O 1s": {"r²SCAN": 535.47, "HSE06": 535.37, "PBEsol": 535.62}}, "electronic_permittivity_in_the_slab's_middle_in_r²SCAN": 4.7, "change_of_the_vacuum_level_from_the_clean_face's_in_r²SCAN_eV": -0.3}, "lines": [{"line": "Al 2p3/2", "atom": "Al1", "which_is": "Al in C4H10AlO, bonded to O and C, and to 2 O of the surface", "atoms_like_it_with_itself": 1, "bond_lengths_ang": {"O": [1.81], "C": [1.95], "surface O": [1.81, 1.88]}, "height_over_the_clean_face's_outermost_heavy_atom_ang": 1.3, "binding_energy_eV": {"r²SCAN": 78.92, "HSE06": 78.85, "PBEsol": 78.78}, "shifts": [{"from": "free AlMe2(OiPr)'s Al bonded to O and 2 C", "eV": {"r²SCAN": -0.52, "HSE06": -0.58, "PBEsol": -0.59}, "initial-state_part_in_r²SCAN_eV": 0.84, "final-state_part_in_r²SCAN_eV": -1.36}], "in_r²SCAN": {"bader_charge_without_and_with_the_hole_e": [2.41, 2.69], "species'_gain_of_bader_electrons_with_the_hole": 0.32, "correction_for_the_hole's_images_already_included_eV": 2.64}}, {"line": "O 1s", "atom": "O2", "which_is": "O in C4H10AlO, bonded to C and Al, and to Zn of the surface", "atoms_like_it_with_itself": 1, "bond_lengths_ang": {"C": [1.45], "Al": [1.81], "surface Zn": [2.05]}, "height_over_the_clean_face's_outermost_heavy_atom_ang": 1.5, "binding_energy_eV": {"r²SCAN": 536.86, "HSE06": 536.8, "PBEsol": 536.95}, "shifts": [{"from": "the substrate's own line", "eV": {"r²SCAN": 1.39, "HSE06": 1.43, "PBEsol": 1.34}, "initial-state_part_in_r²SCAN_eV": 0.41, "final-state_part_in_r²SCAN_eV": 0.98}, {"from": "free AlMe2(OiPr)'s O bonded to C and Al", "eV": {"r²SCAN": 0.06, "HSE06": 0.05, "PBEsol": 0.03}, "initial-state_part_in_r²SCAN_eV": 1.54, "final-state_part_in_r²SCAN_eV": -1.48}], "in_r²SCAN": {"bader_charge_without_and_with_the_hole_e": [-1.34, -0.79], "species'_gain_of_bader_electrons_with_the_hole": 0.2, "correction_for_the_hole's_images_already_included_eV": 2.7}}, {"line": "C 1s", "atom": "C3", "which_is": "C in CH3, bonded to 3 H, and to Zn of the surface", "atoms_like_it_with_itself": 1, "bond_lengths_ang": {"H": [1.09, 1.09, 1.09], "surface Zn": [1.96]}, "height_over_the_clean_face's_outermost_heavy_atom_ang": 2.1, "binding_energy_eV": {"r²SCAN": 287.85, "HSE06": 287.8, "PBEsol": 288.0}, "shifts": [{"from": "free AlMe2(OiPr)'s C bonded to 3 H and Al", "eV": {"r²SCAN": -1.72, "HSE06": -1.82, "PBEsol": -1.67}, "initial-state_part_in_r²SCAN_eV": -0.01, "final-state_part_in_r²SCAN_eV": -1.71}], "in_r²SCAN": {"bader_charge_without_and_with_the_hole_e": [-0.26, -1.19], "species'_gain_of_bader_electrons_with_the_hole": 0.4, "correction_for_the_hole's_images_already_included_eV": 2.7}}, {"line": "C 1s", "atom": "C4", "which_is": "C in C4H10AlO, bonded to H, O and 2 C", "atoms_like_it_with_itself": 1, "bond_lengths_ang": {"H": [1.1], "O": [1.45], "C": [1.51, 1.52]}, "height_over_the_clean_face's_outermost_heavy_atom_ang": 2.8, "binding_energy_eV": {"r²SCAN": 291.61, "HSE06": 291.65, "PBEsol": 291.62}, "shifts": [{"from": "free AlMe2(OiPr)'s C bonded to H, O and 2 C", "eV": {"r²SCAN": -0.28, "HSE06": -0.28, "PBEsol": -0.32}, "initial-state_part_in_r²SCAN_eV": 0.81, "final-state_part_in_r²SCAN_eV": -1.09}], "in_r²SCAN": {"bader_charge_without_and_with_the_hole_e": [0.47, -0.59], "species'_gain_of_bader_electrons_with_the_hole": 0.16, "correction_for_the_hole's_images_already_included_eV": 2.85}}, {"line": "C 1s", "atom": "C5", "which_is": "C in C4H10AlO, bonded to 3 H and Al", "atoms_like_it_with_itself": 1, "bond_lengths_ang": {"H": [1.09, 1.09, 1.1], "Al": [1.95]}, "height_over_the_clean_face's_outermost_heavy_atom_ang": 2.9, "binding_energy_eV": {"r²SCAN": 288.68, "HSE06": 288.7, "PBEsol": 288.77}, "shifts": [{"from": "free AlMe2(OiPr)'s C bonded to 3 H and Al", "eV": {"r²SCAN": -0.9, "HSE06": -0.91, "PBEsol": -0.91}, "initial-state_part_in_r²SCAN_eV": 0.25, "final-state_part_in_r²SCAN_eV": -1.15}], "in_r²SCAN": {"bader_charge_without_and_with_the_hole_e": [-0.71, -1.36], "species'_gain_of_bader_electrons_with_the_hole": 0.16, "correction_for_the_hole's_images_already_included_eV": 2.87}}, {"line": "C 1s", "atom": "C6", "which_is": "C in C4H10AlO, bonded to 3 H and C", "atoms_like_it_with_itself": 2, "bond_lengths_ang": {"H": [1.09, 1.09, 1.09], "C": [1.51]}, "height_over_the_clean_face's_outermost_heavy_atom_ang": 2.9, "binding_energy_eV": {"r²SCAN": 289.76, "HSE06": 289.76, "PBEsol": 289.75}, "shifts": [{"from": "free AlMe2(OiPr)'s C bonded to 3 H and C", "eV": {"r²SCAN": -0.53, "HSE06": -0.54, "PBEsol": -0.57}, "initial-state_part_in_r²SCAN_eV": 0.57, "final-state_part_in_r²SCAN_eV": -1.1}], "in_r²SCAN": {"bader_charge_without_and_with_the_hole_e": [-0.01, -1.11], "species'_gain_of_bader_electrons_with_the_hole": 0.14, "range_of_the_like_atoms'_initial-state_shifts_from_this_one_eV": [0.0, 0.19], "correction_for_the_hole's_images_already_included_eV": 2.87}}, {"line": "Zn 2p3/2", "atom": "Zn7", "which_is": "surface Zn bonded to 3 O, and to O of the species", "atoms_like_it_with_itself": 1, "bond_lengths_ang": {"O": [1.87, 1.99, 2.0], "species O": [2.05]}, "height_over_the_clean_face's_outermost_heavy_atom_ang": 0.0, "binding_energy_eV": {"r²SCAN": 1026.23, "HSE06": 1026.28, "PBEsol": 1026.18}, "shifts": [{"from": "the substrate's own line", "eV": {"r²SCAN": 0.13, "HSE06": 0.12, "PBEsol": 0.15}, "initial-state_part_in_r²SCAN_eV": 0.01, "final-state_part_in_r²SCAN_eV": 0.12}], "in_r²SCAN": {"bader_charge_without_and_with_the_hole_e": [1.29, 1.87], "correction_for_the_hole's_images_already_included_eV": 2.49}}, {"line": "O 1s", "atom": "O8", "which_is": "surface O bonded to 3 Zn, and to Al of the species", "atoms_like_it_with_itself": 1, "bond_lengths_ang": {"Zn": [2.0, 2.01, 2.12], "species Al": [1.81]}, "height_over_the_clean_face's_outermost_heavy_atom_ang": 0.1, "binding_energy_eV": {"r²SCAN": 535.62, "HSE06": 535.53, "PBEsol": 535.75}, "shifts": [{"from": "the substrate's own line", "eV": {"r²SCAN": 0.16, "HSE06": 0.16, "PBEsol": 0.14}, "initial-state_part_in_r²SCAN_eV": -0.14, "final-state_part_in_r²SCAN_eV": 0.3}], "in_r²SCAN": {"bader_charge_without_and_with_the_hole_e": [-1.43, -0.88], "correction_for_the_hole's_images_already_included_eV": 2.49}}, {"line": "O 1s", "atom": "O9", "which_is": "surface O bonded to 3 Zn, and to Al of the species", "atoms_like_it_with_itself": 1, "bond_lengths_ang": {"Zn": [1.94, 2.07, 2.08], "species Al": [1.88]}, "height_over_the_clean_face's_outermost_heavy_atom_ang": 0.1, "binding_energy_eV": {"r²SCAN": 536.05, "HSE06": 536.0, "PBEsol": 536.14}, "shifts": [{"from": "the substrate's own line", "eV": {"r²SCAN": 0.58, "HSE06": 0.63, "PBEsol": 0.52}, "initial-state_part_in_r²SCAN_eV": 0.37, "final-state_part_in_r²SCAN_eV": 0.21}], "in_r²SCAN": {"bader_charge_without_and_with_the_hole_e": [-1.41, -0.87], "correction_for_the_hole's_images_already_included_eV": 2.48}}, {"line": "Zn 2p3/2", "atom": "Zn10", "which_is": "surface Zn bonded to 3 O, and to C of the species", "atoms_like_it_with_itself": 1, "bond_lengths_ang": {"O": [2.03, 2.04, 2.12], "species C": [1.96]}, "height_over_the_clean_face's_outermost_heavy_atom_ang": 0.3, "binding_energy_eV": {"r²SCAN": 1026.02, "HSE06": 1026.0, "PBEsol": 1025.99}, "shifts": [{"from": "the substrate's own line", "eV": {"r²SCAN": -0.08, "HSE06": -0.16, "PBEsol": -0.04}, "initial-state_part_in_r²SCAN_eV": 0.11, "final-state_part_in_r²SCAN_eV": -0.19}], "in_r²SCAN": {"bader_charge_without_and_with_the_hole_e": [1.07, 1.65], "correction_for_the_hole's_images_already_included_eV": 2.52}}], "agreement_of_the_functionals": {"shifts_whose_sign_they_agree_on": 9, "shifts_whose_sign_they_disagree_on": 0, "other_shifts_within_0.1_eV_of_zero_in_one_or_more": 2, "their_mean_span": "0.06 eV, or 11% of the shifts' mean size"}, "clean_face's_top_atoms'_binding_energies_in_r²SCAN_eV": ["O bonded to 3 Zn, 0.0 Å deep: 534.74", "Zn bonded to 3 O, 0.3 Å deep: 1026.92", "Zn bonded to 4 O, 0.8 Å deep: 1025.75", "O bonded to 4 Zn, 1.0 Å deep: 535.83"], "structure": {"about": "In Å, with z along the outward normal. The atoms with lines are numbered, and the rest of the species and the slab's nearest atoms follow.", "cell_ang": [[12.903, 0.0, 0.0], [0.0, 10.392, 0.0], [0.0, 0.0, 24.0]], "atoms": ["Al1 0.00 0.00 0.00", "O2 -0.39 1.75 0.23", "C3 -1.96 -3.22 0.81", "C4 -0.54 2.37 1.53", "C5 0.35 -0.90 1.69", "C6 0.41 3.54 1.64", "Zn7 -1.35 2.75 -1.29", "O8 -1.27 -0.47 -1.21", "O9 1.45 -0.33 -1.15", "Zn10 -1.53 -2.56 -0.99", "H -0.49 -0.89 2.38", "H 1.20 -0.43 2.19", "H 0.62 -1.96 1.55", "H -2.78 -3.94 0.74", "H -2.26 -2.41 1.48", "H -1.11 -3.74 1.26", "C -1.99 2.80 1.70", "H -2.24 3.59 0.98", "H -2.17 3.20 2.70", "H -2.66 1.94 1.55", "H -0.30 1.62 2.28", "H 1.45 3.21 1.53", "H 0.20 4.29 0.87", "H 0.32 4.02 2.62", "O -1.47 4.62 -1.33", "Zn 1.63 -2.21 -1.59", "O -3.01 2.05 -2.14", "Zn 0.04 0.20 -2.57", "O 0.16 2.10 -2.43", "Zn -3.03 0.09 -2.00", "O 0.04 -3.01 -2.20", "O -3.06 -3.07 -2.24", "Zn 3.27 0.21 -2.02", "O 1.70 4.79 -1.29", "Zn 1.66 2.98 -1.62", "Zn -3.06 5.34 -2.07", "Zn 0.07 5.40 -2.10", "Zn -4.67 -2.31 -1.60", "Zn -3.07 2.73 -4.04", "O 3.31 2.15 -2.18", "Zn 0.10 2.87 -4.22", "O -4.70 4.72 -1.29", "O -3.09 -0.47 -3.97", "Zn -4.64 2.90 -1.61", "O 0.12 -0.57 -4.26", "O 3.30 -0.44 -3.95", "O 3.27 -2.98 -2.16", "O -4.69 -0.48 -1.26"]}, "run_times": ["the ground state of a slab in VASP, in PBEsol and then r²SCAN and then HSE06, with its answer to a field (148 atoms): 2,618 s on 16 vCPUs (Intel Xeon).", "a core hole of a slab in VASP, in PBEsol and then r²SCAN and then HSE06, 10 runs (148 atoms): 2,056 to 3,793 s each on 16 vCPUs (AMD EPYC, Intel Xeon)."]}